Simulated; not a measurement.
{"material": "amorphous Nb₆₁Zr₃₉ oxide", "nominal_atomic_percent": {"Nb": 18.46, "O": 69.74, "Zr": 11.8}, "how_its_cells_were_made": "The learned potential PET-MAD-S 1.6 cooled 6 melts of about 98 atoms (starting temperature 3500 to 4200 K) at 77 to 93 K/ps, with its pressure corrected to DFT's, to 45% of their starting temperature, and then to 300 K in a few ps. VASP, in r²SCAN+rVV10 without spin, then relaxed each glass's atoms and volume at 0 K. Springs kept the hot anions from pairing. So fast a quench leaves more disorder than a real glass has, and the composition may really crystallise or unmix.", "cell": "Number 4 of 6. One cell's values scatter about the glass's.", "atoms_in_the_cell": {"Nb": 18, "O": 67, "Zr": 11}, "structure": {"method": "A learned potential's quench, last relaxed in r²SCAN+rVV10 by our DFT code.", "cubic_cell_side_angstrom": 10.834, "positions_angstrom": {"Nb": [[10.21, 5.0, 8.39], [1.71, 10.8, 0.0], [7.04, 2.79, 8.99], [1.47, 9.58, 6.29], [7.62, 0.07, 5.32], [0.23, 10.22, 2.77], [7.72, 8.41, 10.39], [1.4, 1.92, 5.28], [2.49, 6.69, 8.16], [1.28, 4.68, 2.18], [8.22, 4.97, 4.25], [7.11, 5.81, 7.81], [7.59, 0.29, 1.57], [3.67, 8.78, 3.3], [6.21, 3.03, 5.69], [3.84, 6.61, 0.19], [4.95, 6.4, 4.96], [4.72, 0.12, 10.06]], "O": [[5.98, 1.17, 4.93], [2.64, 3.47, 2.33], [8.66, 1.23, 4.42], [10.67, 3.26, 8.34], [5.55, 1.65, 9.28], [10.74, 3.62, 1.58], [0.62, 9.36, 0.75], [4.04, 10.39, 2.62], [6.88, 6.77, 9.39], [7.27, 10.14, 3.17], [5.98, 7.06, 6.67], [9.72, 0.56, 2.15], [6.86, 3.42, 3.94], [4.83, 4.47, 5.27], [8.28, 10.18, 0.1], [9.59, 3.83, 4.58], [1.07, 5.4, 3.91], [4.58, 2.3, 6.68], [5.46, 8.28, 4.04], [7.34, 4.81, 5.97], [6.48, 6.11, 3.7], [8.49, 1.7, 9.27], [0.77, 6.1, 7.57], [2.96, 4.91, 8.78], [7.8, 2.13, 1.7], [4.29, 7.23, 9.18], [6.86, 3.67, 10.61], [7.37, 2.32, 6.94], [3.2, 1.41, 4.44], [8.93, 6.56, 7.4], [7.64, 8.88, 8.26], [0.03, 9.87, 7.61], [10.78, 6.48, 1.92], [9.0, 6.73, 4.18], [5.93, 9.89, 6.25], [5.8, 4.32, 7.93], [5.87, 9.31, 9.98], [10.72, 1.65, 6.33], [4.48, 10.47, 8.13], [7.45, 7.86, 1.34], [2.23, 0.48, 6.67], [1.61, 0.56, 1.87], [1.9, 7.39, 9.86], [10.54, 5.51, 10.08], [0.6, 2.28, 3.69], [1.67, 8.56, 3.14], [3.38, 1.19, 0.22], [0.65, 0.8, 9.6], [3.5, 6.72, 3.97], [5.9, 0.31, 0.81], [5.15, 2.59, 2.12], [2.21, 5.8, 0.88], [2.05, 3.46, 6.13], [8.3, 4.41, 8.52], [3.56, 6.16, 6.58], [8.22, 8.97, 5.24], [5.07, 5.45, 0.86], [9.82, 8.82, 2.97], [2.53, 8.49, 7.35], [8.67, 10.8, 6.91], [0.16, 8.2, 5.68], [0.74, 10.59, 4.55], [3.26, 9.5, 5.11], [3.07, 9.79, 10.11], [3.96, 7.95, 1.43], [9.48, 7.96, 9.98], [8.34, 4.53, 2.37]], "Zr": [[5.61, 8.73, 7.98], [4.32, 0.33, 6.03], [3.66, 4.12, 7.08], [10.11, 1.16, 8.11], [9.52, 2.62, 2.87], [9.24, 8.69, 6.99], [6.42, 3.97, 1.7], [3.49, 1.64, 2.41], [7.51, 8.06, 3.4], [0.28, 7.3, 0.17], [0.21, 7.2, 3.83]]}}, "density": {"method": "The volume that VASP's r²SCAN+rVV10 gave after the learned potential's quench.", "known_error": "It was 4% from the measured density (root mean square) in 45 oxide glasses and dense films.", "g_per_cm3": 4.89}, "thermal_conductivity": {"method": "Calculated by the harmonic theory of Allen and Feldman, in r²SCAN+rVV10 without spin, by our plane-wave PAW DFT code. That relaxed the cell's atoms again at its volume, to 0.003 eV/Å, and found its force constants by perturbation theory, at 500 eV and Γ. They were interpolated to 4×4×4 wavevectors, with the long-ranged forces of the Born charges. A mode's diffusivity sums its couplings to the others by the heat flux, and we gave that sum's delta function a Gaussian's standard deviation of 1.2 meV, which is four spacings of the lower half of the modes. The modes have Bose–Einstein statistics, and the structure is frozen at every temperature. Anharmonicity, the long free paths of sound waves, any electrons' heat and a film's interfaces are left out.", "known_error": "It usually reads low, and it failed its check on films. For about 55 bulk oxide glasses at room temperature, it gave a median 0.8 of the measured value, and 0.65 to 1.1 for eight in ten. About a quarter of those were measured as diffusivities, which we multiplied by our own heat capacities. For 19 oxide and nitride films the median was 0.8 too, but that range was 0.5 to 1.6, and it predicted the changes between one laboratory's films no better than assuming none. In–Zn and In–Ga–Zn oxides read 0.45 to 0.75, and no oxide of Hf or Zr could be checked. Other temperatures are nearly unchecked, and the cold values can be much lower still, as Si₃N₄'s was at 100 K.", "at_300_k_w_per_m_k": 0.894, "along_x_y_and_z_at_300_k_w_per_m_k": [0.907, 0.962, 0.812], "by_temperature_w_per_m_k": {"100 K": 0.442, "150 K": 0.618, "200 K": 0.742, "250 K": 0.83, "300 K": 0.894, "400 K": 0.975, "500 K": 1.02, "600 K": 1.05}}, "dielectric_response": {"method": "Perturbation theory in r²SCAN+rVV10 by our DFT code, on a shifted 2×2×2 mesh, with the ions' part from the harmonic modes at Γ. One soft mode can dominate that part in a cell.", "known_error": "These weren't themselves checked against measurements. In 356 oxide cells both constants were a median 2% above those of a method in VASP, whose static constant erred by about 25% against measured oxides. That one was 1.6 to 1.8 times too high for five of nine films with much La or Zr, and only 0.4 to 0.6 of the four highest measured constants, those of Nb₂O₅, SrTa₂O₆, LaLuO₃ and a bismuth borate.", "electronic_dielectric_constant": 4.75, "static_dielectric_constant": 26.0, "mean_born_charges_e": {"Nb": 6.07, "O": -2.56, "Zr": 5.69}}, "run_times": ["r²SCAN+rVV10 relaxation, perturbation theory with a field and Allen–Feldman sums in our DFT code (96 atoms): 640 s on 16 vCPUs (AMD EPYC)."]}